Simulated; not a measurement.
{"formula": "KO2", "space_group": "C2/c", "property": "magnetic ordering temperature, exchange couplings and magnons", "method": {"name": "r²SCAN linear response, with a classical Monte Carlo", "program": "The DFT code and UppASD 6.0.2", "known_error": "Our tests had too few crystals with such spins to give its error."}, "notes": ["These values belong to the calculated collinear order, which may well not be the real one, and another order would have others.", "The spins are turned slightly, with all the electrons free to relax, and the energy is mapped on E = −Σ J e·e over pairs of unit vectors, so a positive J favours parallel spins.", "The response is on a k-mesh of 80 points, with 132 empty bands and a smearing of 0.05 eV.", "The Curie–Weiss temperature is much rougher than an ordering temperature, and can have the wrong sign where couplings compete.", "With the same couplings, quantum spins S would have mean-field and Curie–Weiss temperatures (S + 1)/S times as large as these classical ones.", "The remaining notes are on the crystal's structure and ground state.", "Where the moments lie on non-metals, the gap in r²SCAN can be far narrower than a hybrid functional's.", "r²SCAN can choose the wrong magnetic order, or give one to a crystal that really has none."], "caution": "Some of these results are doubtful; see the notes after them.", "values": {"neel_temperature_K": null}, "structure": {"cell": {"a": 9.471, "b": 4.127, "c": 7.445, "beta": 127.82}, "sites": [["K", "4c", 0.25, 0.25, 0], ["O", "8f", 0.0472, 0.1367, 0.5442]], "relaxed_in": "r²SCAN", "starting_structure": "a calculated one from the Materials Project"}, "ground_state": {"method": "r²SCAN", "program": "dft", "energy_above_hull_meV_per_atom": 56, "magnetic_order": "antiferromagnetic", "kind_of_order_is_decided_in_this_method": false}, "notes_on_the_results": {"notes": ["None of the figures below is given as a value, since its spins lie on molecules or small clusters, whose atoms turn together, and the model takes each atom for a spin of its own.", "In this calculation it is an insulator. Its spins are O 0.50 μB, with what they induce around them.", "The chief couplings in meV, each with the first atom's number of such neighbours and how their spins lie: O–O +237.6 (1 at 1.34 Å, parallel), +2.0 (1 at 3.08 Å, parallel), +0.06 (1 at 3.68 Å, opposed), −0.06 (2 at 3.74 Å, parallel), −0.03 (3 at 3.89 Å, opposed), +0.01 (2 at 3.94 Å, parallel), +0.14 (2 at 4.13 Å, parallel).", "All of one atom's couplings add up to: O +240 meV. In such a sum each counts as positive where it favours this order. The model fades them out between 7 and 14 Å, and each sum is of the faded ones, though the chief couplings are given whole. In the model, parallel spins lie 0.38 meV per spin above this order, with the structure held.", "This order isn't quite stable in the model, but cooling it in UppASD finds nothing that is lower by a thousandth of its energy.", "In a classical Monte Carlo (UppASD) it is disordered even at a twenty-fifth of the 928 K of mean field, so no ordering temperature or magnons are given. Its couplings of over a twentieth of the strongest join the spins only into small groups. The Curie–Weiss temperature is +925 K for these classical spins.", "The remaining notes are on the crystal's structure and ground state.", "The crystal lies 56 meV per atom above another structure of this formula, one built by analogy with a form of NaO₂, in space group Immm.", "Another structure of this formula, a measured one (COD 2310803) in space group I4/mmm, lies 43 meV per atom below the crystal.", "The magnetic order is undecided, since the lowest states are too close to rank with confidence.", "The gap depends on the order: in r²SCAN and on the same k-points, another state, with a net moment of 1.0 μB per formula unit, has a gap that is 0.27 eV narrower."]}, "run_times": {"this_property": ["r²SCAN single point (12 atoms, 72 k-points, spin-polarised, light settings): 12 s on 4 vCPUs (AMD EPYC).", "r²SCAN single point with exchange couplings (12 atoms, 80 k-points, spin-polarised): 2.9 min on 16 vCPUs (AMD EPYC).", "UppASD, classical Heisenberg Monte Carlo temperature scan with the model's ground state and spin waves (8 spins and 1,540 couplings per cell, supercells of some thousands of spins): 19 s on 16 vCPUs (AMD EPYC).", "Together these used 52 vCPU-minutes."]}}